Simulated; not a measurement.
{"formula": "Mg2GaSbN4", "space_group": "Pmn2_1", "property": "point defect", "of": {"defect": "Si on Ga's site"}, "method": {"name": "HSE06 supercell at one k-point, with the atoms held where r²SCAN left them after a search in PBEsol, and corrected for its size", "program": "VASP 6.6.1, with our DFT code for the band gap and the permittivities, and pydefect 0.10.1 for the correction"}, "notes": ["Charges from +1 to −1 were calculated, in a supercell of 64 atoms whose images lie 10.3 Å apart. There, at one mean-value k-point, away from Γ, VASP relaxed eleven defect structures with PBEsol, and then, with r²SCAN, the best at each charge that the defect held. A relaxation stops, often at its first step in the second functional, once it is predicted to gain under 4 meV more in the first or 8 meV in the second, and that gain is counted. One that runs out of steps may have up to 50 meV left. The size correction (after Kumagai and Oba) uses a static permittivity of 7.9 to 9.8 by axis.", "Only the nearest neighbours are listed, so longer bonds may be left out.", "The remaining notes are on the crystal's structure and ground state.", "The gap in r²SCAN is typically 20 to 30% too narrow, by our tests."], "caution": "Some of these results are doubtful; see the notes after them.", "values": {"host_band_gap_eV": 2.64, "stable_charges": [1, 0], "transition_levels": [{"charges": "+1/0", "above_valence_band_eV": 2.61, "below_conduction_band_eV": 0.03, "kind": "shallow donor"}]}, "structure": {"cell": {"a": 6.55, "b": 5.872, "c": 5.34}, "sites": [["Mg", "4b", 0.2497, 0.1658, 0], ["Ga", "2a", 0, 0.3377, 0.4949], ["Sb", "2a", 0, 0.6579, 0.9945], ["N", "2a", 0, 0.3436, 0.1298], ["N", "2a", 0, 0.6499, 0.6212], ["N", "4b", 0.2482, 0.1757, 0.6063]], "relaxed_in": "r²SCAN", "starting_structure": "a calculated one from the Alexandria database"}, "ground_state": {"method": "r²SCAN", "program": "our DFT code", "energy_above_hull_meV_per_atom": 0, "magnetic_order": "none"}, "notes_on_the_results": {"notes": ["VASP then ran HSE06 on two of the defect's structures and on the perfect cell, with the atoms held. Those are the states that were stable in r²SCAN or might become so, and the hybrid hasn't tested any other charge. The valence-band top is the perfect cell's highest level, moved by r²SCAN's step from its k-point to the true top, and the gap of 2.6 eV is HSE06's by our DFT code. These values leave out spin–orbit coupling, which hardly changes the ground state's gap.", "As the Fermi level rises through the gap, the defect's charge goes from +1 to 0. (+1/0) is shallow: no deeper state of its electron was found, and a hydrogen-like model with a calculated band mass of 0.2 free-electron masses binds it by roughly 0.034 eV. No negative state was found to be stable in the gap.", "Counting from the valence-band top, the study from r²SCAN's energies, in the same gap, has (+1/0) shallow, about 0.034 eV from the conduction-band bottom by a hydrogen-like model.", "At a charge of +1, it has 4 N at 1.76 to 1.79 Å, where Ga had 4 N at 1.95 to 1.98 Å.", "In HSE06 some of the charge is in a band at a charge of 0, so that state is left out.", "At a charge of −1 the extra electrons spread widely from each of the search's usual starting structures that settled in PBEsol, whose conduction band lies too low. So four distorted starting structures were relaxed again at a k-point where that band lies 0.68 eV higher. The lowest structure that kept those electrons localised was relaxed in r²SCAN at the usual k-point, and kept them there too.", "These further numbers aren't settled. A state at a charge of 0 isn't counted, since some of the charge is in a band. If it is counted, then by HSE06's own states, at +1 and 0, (+1/0) lies 0.40 eV inside the conduction band. The energy of so spread an electron depends on the cell. At its one k-point, the perfect crystal's lowest empty level lies 0.88 eV above the conduction-band bottom, and the electron gains up to 0.16 eV by exchange with itself.", "A shallow level's depth isn't the hybrid's own, since the model takes its mass and permittivity from the study in r²SCAN. HSE06 often makes so wide a gap too narrow, by a few tenths of an eV or, in the widest, by over 2 eV, so levels may lie further from one edge or both than is given, and one just inside the true gap may be missed."], "on_the_method": {"known_error": "Twenty donors' levels were 0.13 eV from measured ones on average, but the eight deeper than 0.1 eV were 0.3 off and the worst 1.2."}}, "run_times": {"this_property": ["Our DFT code, r²SCAN single point (16 atoms, 48 k-points): 5 s on 4 vCPUs (AMD EPYC 9R45).", "Our DFT code, HSE06 single point with band energies (16 atoms, 54 k-points, bands at 2 k-points): 60 s on 16 vCPUs (AMD EPYC).", "Our DFT code, r²SCAN single point with band energies (16 atoms, 108 k-points, bands at 4 k-points): 16 s on 4 vCPUs (AMD EPYC).", "Our DFT code, r²SCAN DFPT Γ-point phonons, permittivity and Born charges with their ground state (16 atoms, 72 k-points, 336-point k-mesh for the density and further k-points of its own for the field's response): 1.8 min on 16 vCPUs (AMD EPYC).", "pydefect, finite-size charge corrections, 15 runs: 2 s each on 4 vCPUs (Intel Xeon), summing to 30 s.", "Its runs, timed or not, include those on the perfect crystal, and the semilocal search for the defect's structures."]}}